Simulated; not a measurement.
{"formula": "BaSrAu4", "space_group": "P6/mmm", "property": "Mössbauer parameters", "of": {"nucleus": "197Au"}, "method": {"name": "r²SCAN", "program": "dft", "known_error": "Those of linear gold(I) were 11 to 38% too small, and those of square-planar gold(III) up to 1.9 mm/s off, most of all where the measured one is near zero."}, "notes": ["Spin–orbit coupling is left out, which can move the gradients at and beside Au. In our tests it moved some heavy elements' by next to nothing, and Bi's in Bi₂Se₃ by over half.", "The line was fitted to shifts from −1.47 to +2.45 mm/s, so one outside that range may be further off."], "structure": {"cell": {"a": 4.794, "c": 8.109}, "sites": [["Ba", "1a", 0, 0, 0], ["Sr", "1b", 0, 0, 0.5], ["Au", "4h", "1/3", "2/3", 0.2694]], "relaxed_in": "r²SCAN", "starting_structure": "a guess, made by putting other elements into another crystal's structure, and relaxing or resizing it with learned potentials"}, "values": {"sites": {"Au": {"isomer_shift_mm_per_s": null, "quadrupole_splitting_mm_per_s": 2.76, "Vzz_1e21_V_per_m2": 26.1, "asymmetry": 0, "Vzz_axis": "along c"}}}, "ground_state": {"method": "r²SCAN", "program": "dft", "energy_above_hull_meV_per_atom": 3, "magnetic_order": "none"}, "notes_on_the_results": {"notes": ["The parameters are for atoms at rest. Velocities are for the γ ray of 77.3 keV. The splitting has the sign of eQVzz, for the ground level's tabulated quadrupole moment Q of +547 mb (Stone, IAEA, INDC(NDS)-0833, 2021).", "At Au the isomer shift comes out as +5.09 mm/s.", "By Löwdin's projections in the DFT code, Au's d orbitals hold 9.75 electrons, and dxy + dx²−y² − (dxz + dyz)/2 − dz² is −0.02, with z along the axis of Vzz. These counts move charge from anions to cations, so they compare only between sites with like neighbours, and to about 0.03 electron. A positive imbalance makes Vzz more positive, but uneven p orbitals, which aren't counted, often outweigh it.", "The isomer shift is against a source in Pt, from the density at the nucleus by a straight line that is fitted to the measured shifts of 12 sites. It misses those by nearly a fifth of their range, so the shift isn't given as a value."]}, "run_times": {"this_property": ["r²SCAN single point with electric field gradients (6 atoms, 2,890 k-points): 36 s on 4 vCPUs (Intel Xeon).", "r²SCAN single point with electric field gradients on a coarser k-mesh as a check (6 atoms, 1,352 k-points): 44 s on 4 vCPUs (Intel Xeon).", "r²SCAN single point (6 atoms, 600 k-points): 15 s on 4 vCPUs (AMD EPYC).", "Together these used 6.3 vCPU-minutes."]}}